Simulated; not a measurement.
{"formula": "Zn4TeSe3", "space_group": "R3m", "property": "point defect", "of": {"defect": "Te on Zn's site", "site": ["Zn", "3a", 0, 0, 0.4943]}, "method": {"name": "r²SCAN+rVV10 supercell at one k-point, searched from several starting structures in PBEsol, corrected for its size, and set against HSE06's band edges", "program": "VASP 6.6.1, with our DFT code for the band edges and the permittivity, and pydefect 0.10.1 for the correction", "known_error": "This sort of defect wasn't checked systematically, but donors' levels deeper than 0.1 eV were 0.4 eV from measured ones on average, and anion vacancies' 0.6 eV; formation energies were 0.5 eV off for Schottky and Frenkel pairs, nearly all in halides, and a like calculation of neutral oxygen vacancies was 0.8 eV off."}, "notes": ["Charges from +4 to −2 were calculated, in a supercell of 56 atoms whose images lie 10.8 Å apart. There, at one mean-value k-point, away from Γ, VASP relaxed 27 defect structures with PBEsol, and then, with r²SCAN+rVV10, the best at each charge that the defect held. A relaxation stops, often at its first step in the second functional, once it is predicted to gain under 4 meV more in the first or 8 meV in the second, and that gain is counted. One that runs out of steps may have up to 50 meV left. The size correction (after Kumagai and Oba) uses a static permittivity of 9.6 to 9.8 by axis. Of three sites it is on the one that is lowest at a charge of +4, by 0.54 and 1.04 eV in PBEsol. Its other charges were started only there, and on another site its levels may differ. Of the four sites that Zn has, only three were calculated.", "The remaining notes are on the crystal's structure and ground state.", "Without spin–orbit coupling, a narrow gap in r²SCAN+rVV10 of a compound of Sb, Te, Hg or Tl can be too wide as well as too narrow.", "With spin–orbit coupling a gap in r²SCAN+rVV10 is usually too narrow, so it needn't be nearer the real one than the gap without."], "caution": "Some of these results are doubtful; see the notes after them.", "values": {"host_band_gap_eV": 1.52, "stable_charges": [1, 0, -1, -2], "further_charges_may_be_stable": true, "transition_levels": [{"charges": "+1/0", "above_valence_band_eV": 0.05, "below_conduction_band_eV": 1.47}, {"charges": "0/-1", "above_valence_band_eV": 1.06, "below_conduction_band_eV": 0.45}, {"charges": "-1/-2", "above_valence_band_eV": 1.34, "below_conduction_band_eV": 0.18}], "formation_energy_with_fermi_level_at_valence_band_top_eV": {"+2": 2.69, "+1": 2.31, "0": 2.36, "-1": 3.42, "-2": 4.76}, "formation_energy_with_fermi_level_in_mid_gap_eV": 2.36, "growth_for_these_energies": {"favours_the_defect": "most", "chemical_potentials_from_elements_at_0_K_eV": {"Te": 0.0, "Zn": -1.07}, "in_equilibrium_with": ["the phases into which the crystal would decompose, in its place", "elemental Te", "solid ZnSe from the Materials Project"]}, "opposite_growth": {"chemical_potentials_from_elements_at_0_K_eV": {"Te": -1.07, "Zn": 0.0}, "in_equilibrium_with": ["the phases into which the crystal would decompose, in its place", "elemental Zn", "solid ZnSe from the Materials Project"], "adds_to_formation_energy_eV": 2.14}, "unpaired_electrons": {"+1": 1, "0": 0, "-1": 1, "-2": 0}, "capture_of_a_carrier": {"charge_before": -1, "captures": "hole", "zero_phonon_line_eV": 1.06, "relaxation_energy_eV": 0.75, "mean_phonon_energy_meV": 12, "huang_rhys_factor": 62.6, "classical_barrier_to_nonradiative_capture_eV": 0.03, "emission_peak_if_radiative_eV": null, "emission_width_at_300_K_eV": null}}, "structure": {"cell": {"a": 4.07, "c": 39.843}, "sites": [["Zn", "3a", 0, 0, 0], ["Zn", "3a", 0, 0, 0.2418], ["Zn", "3a", 0, 0, 0.4943], ["Zn", "3a", 0, 0, 0.7469], ["Te", "3a", 0, 0, 0.3077], ["Se", "3a", 0, 0, 0.061], ["Se", "3a", 0, 0, 0.5557], ["Se", "3a", 0, 0, 0.8083]], "relaxed_in": "r²SCAN+rVV10", "starting_structure": "a calculated one from the Alexandria database"}, "ground_state": {"method": "r²SCAN+rVV10", "program": "our DFT code", "energy_above_hull_meV_per_atom": 23, "magnetic_order": "none"}, "notes_on_the_results": {"notes": ["Aligned by the mean electrostatic potential, HSE06's valence-band top lies 0.25 eV below r²SCAN+rVV10's, and its conduction-band bottom 0.27 eV above r²SCAN+rVV10's, whose gap is 1.00 eV with the supercell's settings. These values leave out spin–orbit coupling, which narrows the ground state's gap by 0.27 eV. Unless it is said below, a deep level stays put while those edges move, so its depth changes by that edge's shift.", "At a charge of +1, with one unpaired electron and 83% of the atoms' spin on one Te and one Se, it has 4 Se at 2.71 to 3.11 Å, where Zn had 4 Se at 2.47 Å, and lies 0.6 Å off the site. At a charge of 0, it has 3 Se at 2.69 to 2.73 Å, where Zn had 4 Se at 2.47 Å (of which 1 Se is now 3.47 Å away), and lies 0.9 Å off the site. At a charge of −1, with one unpaired electron and 59% of the atoms' spin on one Te, it has 3 Se at 2.66 to 3.14 Å and 1 Zn at 3.14 Å, where Zn had 4 Se at 2.47 Å (of which 1 Se is now 3.41 Å away), and lies 1.1 Å off the site, and one Se atom has moved 0.9 Å away from the defect's site. At a charge of −2, it has 2 Se at 2.63 to 2.93 Å and 2 Zn at 2.68 to 2.74 Å, where Zn had 4 Se at 2.47 Å (of which 2 Se are now 3.43 Å away), and lies 1.4 Å off the site, and one Se atom has moved 1.3 Å away from the defect's site.", "At a charge of +2 it or the atoms near it can rearrange, but the best such structure that was found misses being stable by 0.38 eV where it comes nearest: it has 4 Se at 2.65 to 2.77 Å, where Zn had 4 Se at 2.47 Å.", "These energies put the crystal 23 meV per atom above its competing phases of other formulas, which is within the functional's error, so it is taken as level with them, which narrows the chemical potentials' range or fixes them.", "At a charge of −1 the defect can capture a hole from the valence-band top, which frees 1.06 eV. The atoms then move, by 9.7 amu^½ Å in mass-weighted distance, and give 0.75 eV to phonons, so the emission peaks at 0.31 eV. Of that relaxation, 0.07 eV is the correction for the cell's size, mostly for the ions' polarisation beyond it. The motion and its forces are only those within the cell. By the forces that set off that motion, the phonons' mean energy is 12 meV, and so the Huang–Rhys factor is 63. That makes the band 0.22 eV wide at half its height in the cold, and 0.47 eV at 300 K. The two states' parabolas cross 0.03 eV up, which is the classical barrier to capture without light. Any error in HSE06's gap passes into these energies. Stiff modes rule the phonons' mean energy, so the Huang–Rhys factor is a lower bound. By these energies so much of what the capture frees goes to phonons that it would hardly give light, so its peak and width are only for information. In our tests in GaN, this method's emission peaks were 0.15 to 0.9 eV too low.", "That near the conduction-band bottom, and at so high a charge, (−1/−2) may not lie in the gap at all, given the error of the correction for the cell's size.", "A separate search, for the crystal's doping limits, found this defect lower, with a formation energy at the valence-band top of 1.91 eV at a charge of +2 and 1.97 eV at +1, though perhaps on another site. So a stable charge or a level may be missing or wrong here.", "The level (+1/0) lies inside r²SCAN's own valence band, and would leave the gap if it moved with that edge to HSE06's. The level (−1/−2) lies inside r²SCAN's own conduction band, and would leave the gap if it moved with that edge to HSE06's. The level (+1/0) lies so near the valence-band top that the charge +1 may not be stable. Only the nearest neighbours are listed, so longer bonds may be left out."]}, "run_times": {"this_property": ["Our DFT code, r²SCAN single point, 2 runs (8 atoms): 8 s (64 k-points) and 9 s (256 k-points) on 4 vCPUs.", "Our DFT code, r²SCAN single point with band energies, 3 runs (8 atoms): from 7 s (64 k-points, bands at 3 k-points) to 22 s (64 k-points, bands at 48 k-points) on 4 vCPUs, summing to 36 s.", "Our DFT code, HSE06 single point (8 atoms, 100 k-points): 50 s on 16 vCPUs (AMD EPYC).", "Our DFT code, r²SCAN DFPT Γ-point phonons, permittivity and Born charges with their ground state (8 atoms, 128 k-points, 432-point k-mesh for the density and further k-points of its own for the field's response): 63 s on 16 vCPUs (AMD EPYC).", "pydefect, finite-size charge corrections, 26 runs: 2 to 3 s each on 4 vCPUs (AMD EPYC), summing to 70 s.", "Its runs, timed or not, include those on the perfect crystal, and any on an element, but not those behind its hull of competing phases."]}}